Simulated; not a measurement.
{"formula": "La3Sn5", "space_group": "Cmcm", "property": "orbital make-up of the electronic states", "method": {"name": "r²SCAN, with Löwdin's projections of the states", "program": "our DFT code", "known_error": "In our tests on 61 crystals, our DFT code and VASP agreed within 0.05 eV on a centre and 1 point on a share nine times in ten, but another choice of orbitals often changes a share by 10 to 60% of itself, and typically moves a centre by 0.1 eV, or by 0.3 for an early metal's d and 0.7 for a metal's p."}, "notes": ["Our DFT code projects the states on free atoms' orbitals, made orthogonal by Löwdin's method, and our own script averages over energy, so counts and shares are approximate.", "A shell's centre is the mean energy of the middle 80% of its filled states, over all its element's atoms, and its marks are the means around their 10% and 90% points. Its count includes its share of the bonds, so a formally empty shell has one too.", "Energies are from the Fermi level, and states are counted down to −12 eV, or −17 for La 5d, Sn 5s and Sn 5p. A shell may have gaps between its marks, so its centre is a mean and needn't be a level. Weight in a distant band can pull a mark far out, and the centre too.", "Densities of states are of both spins, and are converged to about 5%, except beside narrow peaks and in dips. Those at the Fermi level are averaged over about 0.1 eV, so beside a steep edge they take in its tail.", "The rest of the states lies in shells that aren't named, such as most elements' outer s, or in no orbital, as between the atoms. Most metals' empty p shells aren't projected on, so their neighbours' counts and shares take in part of that weight.", "The d shell of La is wide enough to take in part of the neighbours' states, so its weight in the filled states and at the Fermi level can be too high.", "The f shell of La is empty in the free atom, so its count is mixed in from other states, and its weight in the filled states and at the Fermi level depends much on the projection.", "These states are calculated without spin–orbit coupling, which would split Sn 5p.", "The remaining notes are on the crystal's structure and ground state.", "A real form can lie above another if it is made at high pressure or temperature. DFT can also misrank two forms, as r²SCAN puts rutile above anatase, and hcp Co above bcc."], "caution": "The crystal's structure or ground state is in some doubt; see the notes after the results.", "values": {"filled_shells": {"La 5d": {"electrons_per_atom": 2.2, "centre_eV": -2.35, "lower_mark_eV": -6.9, "upper_mark_eV": -0.4}, "La 4f": {"electrons_per_atom": 0.2, "centre_eV": -1.38, "lower_mark_eV": -4.5, "upper_mark_eV": -0.1}, "Sn 5s": {"electrons_per_atom": 1.4, "centre_eV": -7.48, "lower_mark_eV": -10.0, "upper_mark_eV": -4.2}, "Sn 5p": {"electrons_per_atom": 2.6, "centre_eV": -2.68, "lower_mark_eV": -6.3, "upper_mark_eV": -0.9}}, "states_at_the_fermi_level_per_eV_per_atom": 0.7, "mean_states_per_eV_per_atom_in_ranges_from_the_fermi_level": {"−1.5 to 0 eV": 0.45, "−0.3 to 0 eV": 0.5, "0 to 0.3 eV": 0.73, "0 to 1.5 eV": 0.89}, "shares_at_the_fermi_level_percent": {"Sn 5p": 39, "La 5d": 39, "La 4f": 9, "Sn 5s": 8, "the rest": 5}, "states_at_the_fermi_level_per_eV_per_atom_of_its_element": {"La 5d": 0.72, "La 4f": 0.18, "Sn 5s": 0.084, "Sn 5p": 0.44}}, "structure": {"cell": {"a": 10.471, "b": 8.401, "c": 10.693}, "sites": [["La", "4c", 0, 0.1403, 0.25], ["La", "8e", 0.2983, 0, 0], ["Sn", "4c", 0, 0.5314, 0.25], ["Sn", "8f", 0, 0.1803, 0.5496], ["Sn", "8g", 0.2073, 0.7851, 0.25]], "relaxed_in": "r²SCAN", "starting_structure": "a calculated one from the Materials Project"}, "ground_state": {"method": "r²SCAN", "program": "our DFT code", "energy_above_hull_meV_per_atom": 7, "magnetic_order": "none"}, "notes_on_the_results": {"notes": ["Within 1.5 eV of the Fermi level the density of states, per eV and atom and averaged over about 0.1 eV, is highest (1.79) at the upper end of that range. Within 1.5 eV of the Fermi level it is lowest (0.30) at −0.35 eV.", "The remaining notes are on the crystal's structure and ground state.", "The crystal lies 7 meV per atom above another structure of this formula, one built by analogy with a form of La₃Ge₅, in space group Fdd2."]}, "run_times": {"this_property": ["Our DFT code, r²SCAN single point with density of states (16 atoms, 144 k-points, 600-point k-mesh for the density of states): 50 s on 16 vCPUs (AMD EPYC)."]}}